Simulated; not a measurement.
{"formula": "La4AuGe3", "space_group": "Pmm2", "property": "magnetic moments under pressure", "method": {"name": "r²SCAN, from cells of slightly less and more volume with the shape and atoms relaxed, at 0 K", "program": "dft", "known_error": "In our tests of r²SCAN on three strongly magnetic metals, the net moment's fall with pressure was within 12% of the measured one in two of them, but three times too small in YFe₂, and in 29 crystals whose d ln m/d ln V was 1 or more, another meta-GGA found no magnetic order in half, and typically differed by a factor of two in the rest."}, "notes": ["The values leave out spin–orbit coupling.", "The remaining notes are on the crystal's structure and ground state.", "r²SCAN can give a metal moments that are too large, or that the real one lacks, and can choose the wrong order."], "caution": "Some of these results are doubtful; see the notes after them.", "structure": {"cell": {"a": 4.298, "b": 4.442, "c": 11.536}, "sites": [["La", "1a", 0, 0, 0], ["La", "1b", 0, 0.5, 0.4952], ["La", "1c", 0.5, 0, 0.2769], ["La", "1d", 0.5, 0.5, 0.7731], ["Au", "1a", 0, 0, 0.7169], ["Ge", "1b", 0, 0.5, 0.214], ["Ge", "1c", 0.5, 0, 0.5595], ["Ge", "1d", 0.5, 0.5, 0.0594]], "relaxed_in": "r²SCAN", "starting_structure": "a calculated one from the Alexandria database"}, "values": {"log_moment_slope_with_log_volume": -1.07, "hydrostatic_bulk_modulus_GPa": 65.0}, "ground_state": {"method": "r²SCAN", "program": "dft", "energy_above_hull_meV_per_atom": 66, "magnetic_order": "ferromagnetic", "kind_of_order_is_decided_in_this_method": false}, "notes_on_the_results": {"notes": ["With 2% less and more volume (steps of 0.02 in ln V), and the shape and atoms relaxed, in the same magnetic order, the pressure changes by +1.36 and −1.24 GPa, which is a bulk modulus of 65.0 GPa. Each 1% of volume changes a by 0.42%, b by 0.25% and c by 0.33%.", "The integral of the spin density's size, which is 0.16 μB per atom, changes by +1.84% when squeezed and by −2.44% when stretched, so d ln m/d ln V is −1.07. The net moment changes by +0.012 and −0.014 μB per formula unit.", "Its elastic constants didn't settle whether the structure is mechanically stable, and these results are for it with its symmetry kept.", "The remaining notes are on the crystal's structure and ground state.", "The magnetic order is undecided, since a rougher run with opposed spins, which are slight within the atomic spheres, ended near or below parallel spins and wasn't followed up."]}, "run_times": {"this_property": ["r²SCAN relaxation in a fixed cell, 6 runs (8 atoms, 384 k-points, spin-polarised): from 69 s (3 steps) to 98 s (4 steps) on 16 vCPUs (AMD EPYC), summing to 8.6 min."]}}